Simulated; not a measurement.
{"formula": "TaC", "space_group": "Fm-3m", "property": "the elastic constants, and the bulk, shear and Young's moduli", "method": {"name": "small strains, starting from the crystal as relaxed in LAK", "program": "VASP 6.6.1", "run_in": "LAK", "as_run": ["VASP strained the relaxed crystal, in LAK."], "in_general": "The cell is strained slightly along each independent direction, its atoms are relaxed, and the elastic constants are read from the stresses, in the ground state's own method and magnetic order. The moduli are Hill's means for a dense polycrystal at 0 K. They say how a perfect crystal gives at first, and nothing of when it yields or breaks. Our DFT code, VASP or ABINIT gives the forces and stresses, and our own scripts fit the constants to them. Outside our DFT code they also relax the atoms, and they correct VASP's stress for its cutoff."}, "notes": ["VASP strained the relaxed crystal, in LAK."], "values": {"bulk_modulus_in_GPa": 336, "shear_modulus_in_GPa": 233, "Young's_modulus_in_GPa": 568}, "structure": {"cell": {"a": 4.484}, "sites": [["Ta", "4a", 0, 0, 0], ["C", "4b", 0.5, 0.5, 0.5]], "relaxed_in": "LAK", "starting_structure": "a measured one from the Crystallography Open Database"}, "notes_on_the_results": {"notes": ["Elastic constants in GPa (atoms relaxed under strains of about 2%): C₁₁ = 745, C₁₂ = 131, C₄₄ = 194.", "A polycrystal, by Hill's mean: bulk modulus 336 GPa, shear modulus 233 GPa, Young's modulus 568 GPa, Poisson's ratio 0.22."]}, "run_times": {"this_calculation": ["The learned potential PET-OMat, finite-difference Hessian to precondition DFT's relaxation, 2 runs (2 atoms): 1 s each on 4 vCPUs (AMD EPYC).", "VASP, LAK relaxation in a fixed cell for the elastic constants, 2 runs (2 atoms, 26×26×26 k-mesh, 1 step): 2.6 to 2.8 min each on 16 vCPUs.", "Together these used 88 vCPU-minutes."]}}